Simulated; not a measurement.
{"formula": "YSc3O", "space_group": "P2_1/c", "property": "relaxed structure and formation energy", "method": {"name": "r²SCAN", "program": "dft", "known_error": "On compounds other than oxides and halides in our tests, it missed measured formation enthalpies by 0.06 eV per atom and volumes by 1.6% on average. Its competing phases and elements may have used any of our builds. Put on one zero, their energies agreed within 0.13 meV per atom in nine of ten, but about one magnetic run in fifty ended in another state."}, "notes": ["A learned potential took the relaxation's first steps, and DFT finished it. No distortion of lower symmetry was looked for, except any that an order of spins or orbitals brings, so the crystal may be unstable against one.", "The hull is built from a list of measured and predicted phases of these elements, in the same method. Most of those were relaxed by a learned potential and then loosely by DFT, which in a few left the potential's cell as it was.", "In our tests the cohesive energies of 22 transition metals missed by 0.4 eV per atom on average, and a compound carries its elements' errors in proportion.", "The states at the Fermi level are averaged over about 0.1 eV.", "A label such as Sc1 counts that element's sites, in the structure's order.", "The formation energy is relative to hcp Y (ferromagnetic in r²SCAN, unlike the real metal; the moments lower that metal by about 40 meV per Y atom), hcp Sc (ferromagnetic in r²SCAN, unlike the real metal; the moments lower that metal by about 40 meV per Sc atom) and O₂ molecules.", "Our list of phases has no other structure of this formula, so none was compared."], "caution": "Some of these results are doubtful; see the notes after them.", "structure": {"cell": {"a": 8.691, "b": 5.747, "c": 8.462, "beta": 101.63}, "sites": [["Y", "4e", 0.0639, 0.1052, 0.1906], ["Sc", "4e", 0.2096, 0.5913, 0.0672], ["Sc", "4e", 0.3348, 0.0726, 0.9446], ["Sc", "4e", 0.4458, 0.5846, 0.8158], ["O", "4e", 0.4395, 0.7435, 0.0596]], "relaxed_in": "r²SCAN", "before_relaxation": {"source": "a calculated one from the Alexandria database", "space_group": "P2_1/c", "cell": {"a": 8.731, "b": 5.751, "c": 8.447, "beta": 102.17}, "sites": [["Y", "4e", 0.0644, 0.105, 0.1882], ["Sc", "4e", 0.2092, 0.5924, 0.0652], ["Sc", "4e", 0.3325, 0.0755, 0.9421], ["Sc", "4e", 0.4457, 0.5833, 0.8158], ["O", "4e", 0.4396, 0.7469, 0.0596]]}}, "values": {"formation_energy_eV_per_atom": -1.212, "energy_above_hull_meV_per_atom": 79, "cohesive_energy_eV_per_atom": 5.02, "band_gap_eV": 0.0, "states_at_fermi_level_per_eV_per_atom": 0.64, "unenhanced_sommerfeld_coefficient_mJ_per_K2_per_mol_of_atoms": 1.51, "density_g_per_cm3": 3.85, "volume_Å3_per_atom": 20.7, "magnetic_order": "antiferromagnetic", "kind_of_order_is_decided_in_this_method": true, "net_moment_μB_per_formula_unit": 0.0, "dimensions_of_bonding": 3, "is_polar": false, "nearest_neighbours_Å": {"Sc–O": 2.19, "Y–Y": 3.31}, "neighbours": {"Y": "3 Y (2 at 3.31 and 1 at 3.41 Å) and 9 Sc at 3.32 to 3.57 Å [anticuboctahedron]", "Sc1": "1 O at 2.19 Å, 6 Sc at 3.13 to 3.41 Å and 5 Y at 3.32 to 3.46 Å", "Sc2": "2 O at 2.23 Å (97° apart), 9 Sc at 2.96 to 3.41 Å and 3 Y (1 at 3.40, 1 at 3.45 and 1 at 3.57 Å)", "Sc3": "3 O (1 at 2.27, 1 at 2.29 and 1 at 2.37 Å), 11 Sc at 3.13 to 3.35 Å and 1 Y at 3.45 Å", "O": "6 Sc at 2.19 to 2.37 Å [OSc₆ octahedron, angles 83 to 95°]"}, "lowest_mixture_of_other_formulas": [{"formula": "Sc", "share_of_atoms": 0.567}, {"formula": "Y3ScO6", "space_group": "R-3", "share_of_atoms": 0.333, "formation_energy_eV_per_atom": -3.873, "structure_is_by_analogy": true}, {"formula": "Y", "share_of_atoms": 0.1}], "energy_above_that_mixture_meV_per_atom": 79}, "notes_on_the_results": {"notes": ["Through its 1 O, Sc1 shares corners with 5 Sc (Sc–O–Sc 88 to 175°). Through its 2 O, Sc2 shares an edge with 1 Sc, and corners with 8 Sc (Sc–O–Sc 88 to 178°). Through its 3 O, Sc3 shares an edge with 1 Sc, and corners with 13 Sc (Sc–O–Sc 88 to 178°). That count leaves out Y.", "The relaxed crystal is itself among the listed phases, one from Alexandria.", "DFT often gives a metal weak moments that the real one lacks, so this one's may not be real."]}, "run_times": {"relaxation_and_ground_state": ["The learned potential PET-MAD, first guess at the structure, which DFT may not use (20 atoms): 23 s on 4 vCPUs (AMD EPYC).", "r²SCAN single point (20 atoms, 24 k-points, spin-polarised): 2.3 min on 4 vCPUs (AMD EPYC).", "r²SCAN single point, 17 runs: from 13 s (20 atoms, 120 k-points, light settings) to 3.0 min (20 atoms, 224 k-points, spin-polarised) on 16 vCPUs (AMD EPYC), summing to 26 min.", "r²SCAN relaxation, 3 runs (spin-polarised): from 1.7 min (20 atoms, 120 k-points, 6 steps) to 2.4 min (40 atoms, 60 k-points, 6 steps) on 16 vCPUs (AMD EPYC), summing to 6.2 min.", "r²SCAN single point with band energies (40 atoms, 112 k-points, bands at 112 k-points, spin-polarised): 4.2 min on 16 vCPUs (AMD EPYC).", "Together these used 9.8 vCPU-hours."]}}